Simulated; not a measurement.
{"formula": "BaMgTe2O7", "space_group": "Ama2", "property": "Seebeck coefficient against doping and temperature", "of": {"carriers": "holes"}, "method": {"name": "Boltzmann equation at a constant relaxation time, on r²SCAN's bands with spin–orbit coupling", "program": "The DFT code and BoltzTraP2 26.3.1"}, "notes": ["BoltzTraP2 interpolated the bands from 96 k-points that symmetry leaves distinct, and misses further points near the edges by about 1 meV.", "Each mass is that of one parabolic band with as many holes and the same conductivity or Seebeck coefficient.", "While one sign of carrier conducts, the coefficient depends on how the relaxation time changes with energy, and not on its length. The second set of values has scattering in proportion to the density of states, which in doped crystals missed measurements by more, nearly always falling short, and sometimes had the wrong sign.", "The highest power factor is sought among the dopings of 10¹⁷ to 10²¹ per cm³ that give the coefficient the carriers' own sign, and leave the Fermi level within 0.5 eV of the gap.", "Doping only moves the Fermi level in the static crystal's bands, which is crude at 10²¹ per cm³. Phonon drag and polarons are left out, and whether the crystal can be so doped or so heated isn't calculated.", "The remaining notes are on the crystal's structure and ground state.", "The gap in r²SCAN is typically 20 to 30% too narrow, by our tests."], "caution": "Some of these results are doubtful; see the notes after them.", "values": {"net_doping_per_cm3": [1e+18, 1e+19, 1e+20, 1e+21], "seebeck_coefficient_microvolt_per_K": {"300 K": [655, 457, 260, 70], "600 K": [714, 515, 317, 123], "900 K": [755, 556, 358, 165]}, "seebeck_coefficient_with_scattering_by_density_of_states_microvolt_per_K": {"300 K": [630, 433, 242, 78], "600 K": [700, 501, 304, 104], "900 K": [728, 530, 331, 129]}, "seebeck_coefficient_by_axis_microvolt_per_K": {"a": {"300 K": [661, 463, 266, 76], "600 K": [718, 520, 321, 124], "900 K": [753, 555, 356, 160]}, "b": {"300 K": [620, 421, 223, 15], "600 K": [664, 466, 267, 63], "900 K": [707, 509, 310, 119]}, "c": {"300 K": [644, 445, 245, 36], "600 K": [745, 548, 353, 212], "900 K": [868, 670, 474, 302]}}, "conductivity_over_relaxation_time_1e18_per_ohm_m_s": {"300 K": [0.012, 0.12, 1.2, 10], "600 K": [0.01, 0.1, 1.0, 8.6], "900 K": [0.0081, 0.08, 0.79, 6.9]}, "conductivity_over_relaxation_time_by_axis_1e18_per_ohm_m_s": {"a": {"300 K": [0.031, 0.31, 3.0, 27], "600 K": [0.027, 0.27, 2.6, 23], "900 K": [0.021, 0.21, 2.1, 18]}, "b": {"300 K": [0.005, 0.05, 0.47, 2.5], "600 K": [0.0029, 0.029, 0.28, 1.7], "900 K": [0.0018, 0.018, 0.18, 1.3]}, "c": {"300 K": [0.0012, 0.012, 0.11, 0.75], "600 K": [0.00094, 0.0093, 0.092, 0.82], "900 K": [0.0011, 0.011, 0.11, 1.1]}}, "fermi_level_below_the_valence_band_top_eV": {"300 K": [-0.14, -0.08, -0.02, 0.09], "600 K": [-0.33, -0.21, -0.09, 0.07], "900 K": [-0.54, -0.36, -0.18, 0.03]}, "conductivity_mass_in_electron_masses": {"300 K": [2.3, 2.3, 2.3, 2.8], "600 K": [2.8, 2.8, 2.8, 3.3], "900 K": [3.5, 3.5, 3.5, 4.1]}, "seebeck_mass_in_electron_masses": {"300 K": [3.5, 3.5, 3.4, 2.4], "600 K": [2.8, 2.7, 2.7, 2.3], "900 K": [2.5, 2.5, 2.5, 2.3]}, "highest_power_factor_over_relaxation_time_1e10_W_per_m_K2_s": {"300 K": 9.8, "600 K": 15, "900 K": 19}, "doping_at_that_power_factor_per_cm3": {"300 K": 3e+20, "600 K": 5e+20, "900 K": 8e+20}, "seebeck_coefficient_at_that_power_factor_microvolt_per_K": {"300 K": 176, "600 K": 182, "900 K": 184}, "gap_of_these_bands_eV": 2.75}, "structure": {"cell": {"a": 5.579, "b": 15.279, "c": 7.324}, "sites": [["Ba", "4b", 0.25, 0.2088, 0], ["Mg", "4b", 0.25, 0.1175, 0.4856], ["Te", "4b", 0.25, 0.4221, 0.7383], ["Te", "4b", 0.25, 0.4263, 0.2553], ["O", "4a", 0, 0, 0.125], ["O", "4b", 0.25, 0.364, 0.4975], ["O", "4b", 0.25, 0.4857, 0.9641], ["O", "8c", 0.0057, 0.1439, 0.6879], ["O", "8c", 0.0061, 0.3444, 0.8089]], "relaxed_in": "r²SCAN", "starting_structure": "a measured one from the Crystallography Open Database"}, "ground_state": {"method": "r²SCAN", "program": "dft", "energy_above_hull_meV_per_atom": 0, "magnetic_order": "none"}, "notes_on_the_results": {"notes": ["The bands have a gap of 2.75 eV, against a gap of 2.75 eV without spin–orbit coupling.", "Within 0.3 eV of their top, the valence bands have maxima at Γ (one valley), at the zone-boundary point k = (0, 0.5, 0.5) (one valley, 0.21 eV lower) and at a point near k = (0, 0, 0.47) (one valley, in one spin–orbit branch, 0.25 eV lower). Here k is in the reciprocal axes of the conventional cell. Valleys with a barrier of under 15 meV between them count as one. Where the coupling parts the spins, a valley that is named for a point may lie beside it.", "The values without an axis are for grains of all orientations side by side. It can conduct under 5% as well along c as it does at best, so the coefficient there is of little use."], "on_the_method": {"known_error": "In our only tests with gaps over 1 eV in r²SCAN, on three oxides and TiCoSb, whose gaps reach 2.2 eV, it fell short of all 14 measured coefficients, typically by a third."}}, "run_times": {"this_property": ["r²SCAN+SOC single point with band energies, 3 runs (22 atoms, 36 k-points): from 37 s (bands at 10 k-points) to 92 s (bands at 80 k-points) on 16 vCPUs (AMD EPYC), summing to 3.0 min.", "BoltzTraP2, band interpolation and Boltzmann transport (22 atoms, 30 bands, 96 irreducible k-points): 10 s on 4 vCPUs (Intel Xeon).", "BoltzTraP2, band interpolation and search for valleys (22 atoms, 30 bands, 96 irreducible k-points): 4 s on 4 vCPUs (Intel Xeon).", "Together these used 48 vCPU-minutes."]}}